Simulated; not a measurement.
{"formula": "ScHfIr4Si2", "space_group": "Amm2", "property": "electric field gradients and quadrupole couplings", "method": {"name": "r²SCAN", "program": "dft", "known_error": "These runs use's own PAW data, which differ from the ground state's."}, "notes": ["The gradients are for atoms at rest. Vzz is the tensor's principal value of largest size. A coupling is the size of eQVzz/h, for the isotope's tabulated quadrupole moment Q (Stone, IAEA, INDC(NDS)-0833, 2021). A site's number counts its element's sites in the structure's order.", "Spin–orbit coupling is left out, which can move the gradients at and beside Hf and Ir. In our tests it moved some heavy elements' by next to nothing, and Bi's in Bi₂Se₃ by over half."], "caution": "Some of these results are doubtful; see the notes after them.", "values": {"sites": {"Sc": {"Vzz_1e21_V_per_m2": -1.22, "asymmetry": 0.33, "isotope": "45Sc", "quadrupole_coupling_size_MHz": 6.49, "highest_NQR_line_MHz": 1.38}, "Hf": {"Vzz_1e21_V_per_m2": -5.97, "asymmetry": 0.04, "isotope": "177Hf", "quadrupole_coupling_size_MHz": 486, "highest_NQR_line_MHz": 104}, "Ir1": {"Vzz_1e21_V_per_m2": 15.3, "asymmetry": 0.78, "Vzz_axis": "along b", "isotope": "191Ir", "quadrupole_coupling_size_MHz": 302, "highest_NQR_line_MHz": 166}, "Ir2": {"Vzz_1e21_V_per_m2": 15.4, "asymmetry": 0.78, "Vzz_axis": "along b", "isotope": "191Ir", "quadrupole_coupling_size_MHz": 304, "highest_NQR_line_MHz": 167}, "Si1": {"Vzz_1e21_V_per_m2": 1.0, "asymmetry": 0.94}, "Si2": {"Vzz_1e21_V_per_m2": 0.81, "asymmetry": 0.53}}}, "structure": {"cell": {"a": 6.907, "b": 3.675, "c": 9.637}, "sites": [["Sc", "2a", 0, 0, 0], ["Hf", "2b", 0.5, 0, 0.1133], ["Ir", "4c", 0.2046, 0, 0.6942], ["Ir", "4c", 0.2975, 0, 0.4177], ["Si", "2a", 0, 0, 0.2828], ["Si", "2b", 0.5, 0, 0.8324]], "relaxed_in": "r²SCAN", "starting_structure": "a calculated one from the Open Quantum Materials Database"}, "ground_state": {"method": "r²SCAN", "program": "dft", "energy_above_hull_meV_per_atom": 85, "magnetic_order": "none"}, "notes_on_the_results": {"notes": ["By Löwdin's projections in the DFT code, Ir1's d orbitals hold 8.06 electrons, and dxy + dx²−y² − (dxz + dyz)/2 − dz² is −0.12, with z along the axis of Vzz; Ir2's d orbitals hold 8.06 electrons, and dxy + dx²−y² − (dxz + dyz)/2 − dz² is −0.11, with z along the axis of Vzz. These counts move charge from anions to cations, so they compare only between sites with like neighbours, and to about 0.03 electron. A positive imbalance makes Vzz more positive, but uneven p orbitals, which aren't counted, often outweigh it.", "The gradient at Ir1 and Ir2 is less sure than the known error says.", "At Sc, Hf, Si1 and Si2, a coarser mesh of k-points may change the gradient by up to a quarter, or by 0.04 × 10²¹ V/m² where it is small.", "Where the asymmetry is near 1, Vzz's sign and axis say little."]}, "run_times": {"this_property": ["r²SCAN single point with electric field gradients (8 atoms, 3,402 k-points): 5.2 min on 4 vCPUs (Intel Xeon).", "r²SCAN single point with electric field gradients on a coarser k-mesh as a check (8 atoms, 1,728 k-points): 98 s on 4 vCPUs (Intel Xeon).", "r²SCAN single point (8 atoms, 750 k-points): 50 s on 4 vCPUs (AMD EPYC).", "Together these used 31 vCPU-minutes."]}}